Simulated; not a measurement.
{"formula": "La12Co5Ir", "space_group": "C2/m", "property": "relaxed structure and formation energy", "method": {"name": "r²SCAN+rVV10", "program": "dft", "known_error": "On layered crystals in our tests, it missed measured formation enthalpies by 0.08 eV per atom and volumes by 1.9% on average. Its competing phases and elements may have used any of our builds. Put on one zero, their energies agreed within 0.13 meV per atom in nine of ten, but about one magnetic run in fifty ended in another state."}, "notes": ["A learned potential took the relaxation's first steps, and DFT finished it. No distortion of lower symmetry was looked for, except any that an order of spins or orbitals brings, so the crystal may be unstable against one.", "The values with spin–orbit coupling rest on a further run, with no atom moved. All the others leave it out.", "The hull is built from a list of measured and predicted phases of these elements, in the same method. Most of those were relaxed by a learned potential and then loosely by DFT, which in a few left the potential's cell as it was.", "In our tests the cohesive energies of 22 transition metals missed by 0.4 eV per atom on average, and a compound carries its elements' errors in proportion.", "The states at the Fermi level are averaged over about 0.1 eV.", "A label such as La1 counts that element's sites, in the structure's order.", "Our list of phases has no other structure of this formula, so none was compared.", "r²SCAN puts the magnetic metals Cr, Fe and Co too low in energy beside many of their compounds, so one that has been made can seem unstable, most of all where that element is among its competing phases. In our tests, the formation energies of CoSb, Co₂P, Zr₂Co, HfCo₂, FeGe, FeSi and Cr₃Si lay about 0.1 to 0.2 eV per atom above measured ones, but those of Pt's alloys with Cr or Fe (CrPt₃, FePt, FePt₃ and Fe₃Pt) lay about as far below."], "structure": {"cell": {"a": 7.098, "b": 12.309, "c": 12.701, "beta": 100.13}, "sites": [["La", "4i", 0.1198, 0, 0.3822], ["La", "4i", 0.3011, 0, 0.8863], ["La", "8j", 0.1351, 0.3283, 0.3825], ["La", "8j", 0.2014, 0.1657, 0.1123], ["Co", "2a", 0, 0, 0], ["Co", "4g", 0, 0.334, 0], ["Co", "4h", 0, 0.1667, 0.5], ["Ir", "2d", 0, 0.5, 0.5]], "relaxed_in": "r²SCAN+rVV10", "before_relaxation": {"source": "a calculated one from the Alexandria database", "space_group": "C2/m", "cell": {"a": 7.129, "b": 12.363, "c": 13.099, "beta": 100.23}, "sites": [["La", "4i", 0.119, 0, 0.3843], ["La", "4i", 0.2986, 0, 0.888], ["La", "8j", 0.1333, 0.3286, 0.3843], ["La", "8j", 0.2023, 0.1663, 0.1116], ["Co", "2a", 0, 0, 0], ["Co", "4g", 0, 0.3336, 0], ["Co", "4h", 0, 0.1668, 0.5], ["Ir", "2d", 0, 0.5, 0.5]]}}, "values": {"formation_energy_eV_per_atom": -0.03, "energy_above_hull_meV_per_atom": 117, "cohesive_energy_eV_per_atom": 4.66, "band_gap_eV": 0.0, "states_at_fermi_level_per_eV_per_atom": 1.0, "unenhanced_sommerfeld_coefficient_mJ_per_K2_per_mol_of_atoms": 2.36, "density_g_per_cm3": 6.55, "volume_Å3_per_atom": 30.34, "magnetic_order": "none", "formation_energy_with_spin_orbit_eV_per_atom": -0.026, "band_gap_with_spin_orbit_eV": 0.0, "states_at_fermi_level_with_spin_orbit_per_eV_per_atom": 1.01, "dimensions_of_bonding": 2, "is_polar": false, "nearest_neighbours_Å": {"La–Co": 2.74, "La–Ir": 2.85}, "neighbours": {"La1 and La3": "2 Co at 2.75 to 2.76 Å, 1 Ir at 2.85 Å and 12 La at 3.68 to 4.23 Å", "La2 and La4": "3 Co at 2.74 to 2.78 Å and 3 La at 3.67 to 3.69 Å", "Co1, Co2 and Co3": "6 La at 2.74 to 2.78 Å [octahedron, angles 83 to 97°]", "Ir": "6 La at 2.85 Å [octahedron, angles 84 to 96°]"}, "lowest_mixture_of_other_formulas": [{"formula": "La4Co", "space_group": "I4_1/amd", "share_of_atoms": 0.432, "formation_energy_eV_per_atom": -0.035, "structure_is_from": "Alexandria"}, {"formula": "LaCo", "space_group": "P6_3/mmc", "share_of_atoms": 0.383, "formation_energy_eV_per_atom": -0.054, "structure_is_from": "our own calculations"}, {"formula": "La7Ir3", "space_group": "P6_3mc", "share_of_atoms": 0.185, "formation_energy_eV_per_atom": -0.604, "structure_is_from": "the Materials Project"}], "energy_above_that_mixture_meV_per_atom": 117}, "notes_on_the_results": {"notes": ["The strongest bonds, judged by their lengths, form layers, and the shortest contact between those is La–La at 4.07 Å.", "The formation energy is relative to double hcp La, ferromagnetic fcc Co (lower in r²SCAN+rVV10 than its usual form) and fcc Ir.", "No lower state came from starting with parallel or opposed spins. The relaxation ended with a net 0.21 μB in its cell of 18 atoms, which counts as only a trace, so the final run had no spin."]}, "run_times": {"relaxation_and_ground_state": ["The learned potential PET-OMat, first guess at the structure, which DFT may not use (18 atoms): 8 s on 4 vCPUs (AMD EPYC).", "r²SCAN+rVV10 single point, 14 runs (18 atoms): from 29 s (105 k-points, light settings) to 5.4 min (105 k-points, spin-polarised, light settings) on 16 vCPUs, summing to 20 min.", "r²SCAN+rVV10 relaxation, 2 runs (18 atoms, 75 k-points, spin-polarised): 2.6 min (6 steps) and 4.0 min (5 steps) on 16 vCPUs.", "r²SCAN+rVV10 single point with band energies (18 atoms, 105 k-points, bands at 151 k-points): 1.9 min on 16 vCPUs (Intel Xeon).", "r²SCAN+rVV10 single point with density of states (18 atoms, 45 k-points, 360-point k-mesh for the density of states): 67 s on 16 vCPUs (Intel Xeon).", "r²SCAN+rVV10+SOC single point with density of states (18 atoms, 45 k-points, 360-point k-mesh for the density of states): 4.1 min on 16 vCPUs (Intel Xeon).", "Together these used 9.1 vCPU-hours."]}}